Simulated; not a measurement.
{"formula": "CaAu2Zn2Ga2", "space_group": "R-3m", "property": "plasma frequency and Fermi velocity", "method": {"name": "r²SCAN", "program": "The DFT code and BoltzTraP2 26.3.1", "known_error": "In our tests on 28 metals, its plasma frequencies missed the measured ones by 13% in the median and were mostly too high, most of all in the magnets Fe and FeSn, at 1.7 and 2.6 times the measured."}, "notes": ["BoltzTraP2 interpolated the bands from 169 irreducible k-points. The sums over the Fermi surface are at 300 K, without spin–orbit coupling. The plasma frequency is Drude's, unscreened. All electrons are taken to have one mean free path λ, which isn't calculated. Correlations that make electrons heavier are left out."], "values": {"plasma_frequency_eV": 6.03, "rms_fermi_velocity_1e5_m_per_s": 9.36, "resistivity_times_mean_free_path_1e-16_ohm_m2": 13.2, "lowest_plasma_frequency_eV": 4.48, "highest_plasma_frequency_eV": 6.67, "resistivity_times_mean_free_path_along_best_axis_1e-16_ohm_m2": 11.2, "resistivity_times_mean_free_path_along_worst_axis_1e-16_ohm_m2": 20.6}, "structure": {"cell": {"a": 4.362, "c": 24.504}, "sites": [["Ca", "3a", 0, 0, 0], ["Au", "6c", 0, 0, 0.2436], ["Zn", "6c", 0, 0, 0.1359], ["Ga", "6c", 0, 0, 0.4121]], "relaxed_in": "r²SCAN", "starting_structure": "a calculated one from the Alexandria database"}, "ground_state": {"method": "r²SCAN", "program": "dft", "energy_above_hull_meV_per_atom": 53, "magnetic_order": "none"}, "notes_on_the_results": {"notes": ["The plasma frequency is 6.67 eV in the ab plane and 4.48 along c, with a root mean square of 6.03. On their own k-mesh, these sums have 0.31 states per eV and atom at the Fermi level.", "The resistivity times λ is 11.2 × 10⁻¹⁶ Ω m² in the ab plane and 20.6 along c, with a harmonic mean of 13.2."]}, "run_times": {"this_property": ["r²SCAN single point with band energies, 2 runs (7 atoms, 392 k-points): 16 s (bands at 66 k-points) and 24 s (bands at 169 k-points) on 4 vCPUs (AMD EPYC).", "r²SCAN single point with band energies (7 atoms, 392 k-points, bands at 320 k-points): 13 s on 16 vCPUs (AMD EPYC).", "BoltzTraP2, band interpolation and Boltzmann transport, 2 runs (7 atoms, 6 bands): 10 s (169 irreducible k-points) and 12 s (66 irreducible k-points) on 4 vCPUs (AMD EPYC).", "Together these used 7.6 vCPU-minutes."]}}